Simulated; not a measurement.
{"formula": "Sc5IrBi2", "space_group": "Pnma", "property": "relaxed structure and formation energy", "method": {"name": "r²SCAN", "program": "our DFT code", "known_error": "On compounds other than oxides and halides in our tests, it missed measured formation enthalpies by 0.06 eV per atom and volumes by 1.6% on average. Its competing phases and elements may have used any of our builds. Put on one zero, their energies agreed within 0.13 meV per atom in nine of ten, but about one magnetic run in fifty ended in another state."}, "notes": ["A learned potential took the relaxation's first steps, and DFT finished it. No distortion of lower symmetry was looked for, except any that an order of spins or orbitals brings, so the crystal may be unstable against one.", "The values with spin–orbit coupling rest on a further run, with no atom moved and the spins started along c. All the others leave it out. In our tests on six compounds, our DFT code and VASP differed by 0.01 eV per atom on average in the coupling's effect on the formation energy.", "The hull is built from a list of measured and predicted phases of these elements, in the same method. Most of those were relaxed by a learned potential and then loosely by DFT, which in a few left the potential's cell as it was.", "In our tests the cohesive energies of 22 transition metals missed by 0.4 eV per atom on average, and a compound carries its elements' errors in proportion.", "Without spin–orbit coupling, which lowers free atoms of Tl, Pb, Bi and Po, the cohesive energy is too high.", "The states at the Fermi level are averaged over about 0.1 eV.", "A label such as Sc1 counts that element's sites, in the structure's order.", "The formation energy is relative to hcp Sc (ferromagnetic in r²SCAN, unlike the real metal; the moments lower that metal by about 40 meV per Sc atom), fcc Ir and rhombohedral Bi.", "Our list of phases has no other structure of this formula, so none was compared."], "caution": "Some of these results are doubtful; see the notes after them.", "values": {"formation_energy_eV_per_atom": -0.8, "energy_above_hull_meV_per_atom": 0, "cohesive_energy_eV_per_atom": 4.78, "band_gap_eV": 0.0, "states_at_fermi_level_per_eV_per_atom": 0.64, "unenhanced_sommerfeld_coefficient_mJ_per_K2_per_mol_of_atoms": 1.5, "density_g_per_cm3": 7.4, "volume_Å3_per_atom": 23.41, "magnetic_order": "ferromagnetic", "kind_of_order_is_decided_in_this_method": false, "net_moment_μB_per_formula_unit": 0.9, "formation_energy_with_spin_orbit_eV_per_atom": -0.781, "band_gap_with_spin_orbit_eV": 0.0, "states_at_fermi_level_with_spin_orbit_per_eV_per_atom": 0.64, "dimensions_of_bonding": 3, "is_polar": false, "nearest_neighbours_Å": {"Sc–Ir": 2.59, "Sc–Bi": 3.0}, "neighbours": {"Sc1": "1 Ir at 2.78 Å, 4 Bi at 3.00 Å and 6 Sc at 3.23 to 3.49 Å", "Sc2": "1 Ir at 2.62 Å, 4 Bi (2 at 3.02 and 2 at 3.04 Å) and 5 Sc at 3.23 to 3.68 Å", "Sc3": "1 Ir at 2.59 Å, 4 Bi (2 at 3.07 and 2 at 3.12 Å) and 7 Sc (2 at 3.49, 2 at 3.65 and 3 at 3.68 Å)", "Sc4": "2 Ir at 2.68 and 2.71 Å (109° apart), 8 Sc at 3.14 to 3.68 Å and 3 Bi (1 at 3.17, 1 at 3.22 and 1 at 3.44 Å)", "Ir": "7 Sc at 2.59 to 2.78 Å", "Bi": "9 Sc at 3.00 to 3.44 Å"}, "lowest_mixture_of_other_formulas": [{"formula": "Sc4IrBi2", "space_group": "I4/mcm", "share_of_atoms": 0.455, "formation_energy_eV_per_atom": -0.865, "structure_is_by_analogy": true}, {"formula": "Sc5Bi3", "space_group": "Pnma", "share_of_atoms": 0.32, "formation_energy_eV_per_atom": -0.711, "structure_is_from": "the Materials Project"}, {"formula": "Sc11Ir4", "space_group": "Fm-3m", "share_of_atoms": 0.225, "formation_energy_eV_per_atom": -0.746, "structure_is_from": "the Materials Project"}], "energy_above_that_mixture_meV_per_atom": -11}, "structure": {"cell": {"a": 11.699, "b": 8.486, "c": 7.547}, "sites": [["Sc", "4c", -0.0016, 0.25, 0.0578], ["Sc", "4c", 0.2077, 0.25, 0.3359], ["Sc", "4c", 0.3106, 0.25, 0.8752], ["Sc", "8d", 0.0667, 0.0426, 0.674], ["Ir", "4c", 0.4914, 0.25, 0.0734], ["Bi", "8d", 0.1726, 0.5088, 0.0635]], "relaxed_in": "r²SCAN", "before_relaxation": {"source": "a guess, made by putting other elements into another crystal's structure, and relaxing or resizing it with learned potentials", "space_group": "Pnma", "cell": {"a": 11.567, "b": 8.611, "c": 7.541}, "sites": [["Sc", "4c", 0.0001, 0.25, 0.0562], ["Sc", "4c", 0.2121, 0.25, 0.3376], ["Sc", "4c", 0.3073, 0.25, 0.8814], ["Sc", "8d", 0.068, 0.0463, 0.674], ["Ir", "4c", 0.4897, 0.25, 0.0786], ["Bi", "8d", 0.1704, 0.5117, 0.0702]]}}, "notes_on_the_results": {"notes": ["The relaxed crystal is itself among the listed phases, one built by analogy with a form of Y₅IrBi₂.", "The magnetic order is undecided, since a rougher run with opposed spins, which are slight within the atomic spheres, ended near or below parallel spins and wasn't followed up. DFT often gives a metal weak moments that the real one lacks, so this one's may not be real."]}, "run_times": {"relaxation_and_ground_state": ["The learned potential PET-MAD, first guess at the structure, which DFT may not use (32 atoms): 19 s on 4 vCPUs (AMD EPYC).", "Our DFT code, r²SCAN single point, 15 runs: from 19 s (32 atoms, 54 k-points, light settings) to 5.7 min (64 atoms, 24 k-points, spin-polarised, light settings) on 16 vCPUs (Intel Xeon), summing to 21 min.", "Our DFT code, r²SCAN relaxation, 2 runs (32 atoms, 72 k-points): 62 s (4 steps) and 2.6 min (spin-polarised, 5 steps) on 16 vCPUs (Intel Xeon).", "Our DFT code, r²SCAN single point with band energies (32 atoms, 120 k-points, bands at 66 k-points, spin-polarised): 3.4 min on 16 vCPUs (Intel Xeon).", "Our DFT code, r²SCAN single point with density of states (32 atoms, 36 k-points, 288-point k-mesh for the density of states, spin-polarised): 2.8 min on 16 vCPUs (Intel Xeon).", "Our DFT code, r²SCAN+SOC single point with density of states (32 atoms, 36 k-points, 288-point k-mesh for the density of states): 8.8 min on 16 vCPUs (Intel Xeon).", "Together these used 11 vCPU-hours."]}}